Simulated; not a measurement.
{"formula": "Hf5TaC6", "space_group": "C2/m", "property": "dilute substitutional solute", "of": {"solute": "Sr"}, "method": {"name": "r²SCAN supercell, relaxed in a fixed cell and corrected for its strain", "program": "dft", "known_error": "In pure non-magnetic metals, plain r²SCAN missed 22 measured heats of solution by 0.13 eV on average and up to 0.5, 32 changes of volume by 0.6 Å³ and up to 3.8, with transition metals' the worst, and 18 bindings with a vacancy by 0.07 eV and up to 0.2, and all three heats at saturation were 0.3 to 0.7 eV too high; no compound was checked."}, "notes": ["One atom of Sr took the place of one of Hf or Ta or C in a supercell of 72 atoms that repeats every 9.8 Å, and the atoms were relaxed in the fixed cell. Each of six unlike sites was calculated.", "An element's sites are numbered in the order in which the structure lists them.", "The values leave out spin–orbit coupling."], "structure": {"cell": {"a": 5.642, "b": 9.77, "c": 5.64, "beta": 109.48}, "sites": [["Hf", "2a", 0, 0, 0], ["Hf", "4g", 0, 0.333, 0], ["Hf", "4h", 0, 0.1665, 0.5], ["Ta", "2d", 0, 0.5, 0.5], ["C", "4i", 0.2545, 0, 0.7464], ["C", "8j", 0.2459, 0.3361, 0.7461]], "relaxed_in": "r²SCAN", "starting_structure": "a calculated one from the Alexandria database"}, "values": {"replaces": "Hf", "site": ["Hf", "4g", 0, 0.333, 0], "heat_of_solution_from_its_element_eV": 3.72, "chemical_potential_of_the_replaced_atom_for_that_heat_from_its_element_eV": -2.21, "heat_of_solution_at_saturation_eV": 4.01, "change_of_volume_Å3_per_solute_atom": 10.2}, "ground_state": {"method": "r²SCAN", "program": "dft", "energy_above_hull_meV_per_atom": 0, "magnetic_order": "none"}, "notes_on_the_results": {"notes": ["Its heat of solution on Hf2 is 3.72 eV, counted from fcc Sr (space group Fm-3m, ferromagnetic in r²SCAN, unlike the real metal; the moments lower that metal by about 8 meV per Sr atom). That is for the growth of the host that favours the solute most, with a chemical potential, counted from the element at 0 K, of −2.21 eV for Hf, in equilibrium with elemental C and solid Hf₃TaC₄ from Alexandria. The heat would be 3.72 eV on Hf1, 3.96 eV on Hf3, 4.21 eV on Ta, 9.76 eV on C2 and 9.79 eV on C1, in the growth that favours each. So those differences needn't be site preferences. The Sr prefers the site of Hf2 to that of Ta by 0.70 eV where the host is grown poorest in Hf, and the site of Hf2 to that of Ta by 0.44 eV where it is poorest in Ta or C. At saturation the heat on Hf2 is 4.01 eV, with chemical potentials, counted from the elements at 0 K, of 0.00 eV for Sr and −1.93 eV for Hf, in equilibrium with elemental Sr, solid Sr₂C₃ from our own calculations and solid Hf₃TaC₄ from Alexandria. That heat depends on how stable solid Sr₂C₃ and solid Hf₃TaC₄ really are, for which only a predicted structure was used. The higher the heat at saturation, the less dissolves.", "With the Sr on Hf2, relaxing moves the nearest atoms: 6 C by 0.14 Å outwards on average. The Sr ends 0.02 Å off the site, and as nearest neighbours has 6 C at 2.44 to 2.47 Å. By the cell's stress and the host's bulk modulus, each atom of Sr would swell the crystal by 10.2 Å³, or 84% of a mean atom's volume. For the fixed cell's strain, 0.06 eV has been taken off its energy there. For a large misfit, larger cells changed the heats by up to 0.2 eV in our three tests, and may change them by more. This state has no moments, and no run started with one on the solute.", "On Hf1 the Sr would change the volume by +10.2 Å³, and has 6 C at 2.43 to 2.49 Å. On Hf3 it would change the volume by +9.9 Å³, and has 6 C at 2.44 Å. On Ta it would change the volume by +13.4 Å³, and has 6 C at 2.45 Å. On C2 it would change the volume by +19.7 Å³, and has 1 Ta at 2.39 Å, 5 Hf at 2.63 to 3.00 Å and 4 C at 2.79 to 2.86 Å.", "No site between the atoms was calculated. Each cell was relaxed again after the Sr had been pushed 0.3 Å off its place, so that no symmetry could hold it. That gained no more than 0.02 eV. A lower form may still have been missed. Zero-point motion and the entropy of vibrations are left out."]}, "run_times": {"this_property": ["Choice of a supercell: 3 s on 16 vCPUs (AMD EPYC).", "r²SCAN single point (12 atoms, 1,080 k-points): 3.1 min on 4 vCPUs (AMD EPYC 7R43).", "r²SCAN single point, 2 runs (12 atoms, 1,080 k-points): 47 to 68 s each on 4 vCPUs (Intel Xeon 6975P-C).", "r²SCAN single point, 12 runs (72 atoms): from 60 s to 8.8 min (both of those: 3×3×3 k-mesh, spin-polarised) on 16 vCPUs, summing to 48 min.", "r²SCAN relaxation in a fixed cell, 18 runs (72 atoms, 3×3×3 k-mesh): from 28 s (4 steps) to 3.7 min (15 steps) on 16 vCPUs, summing to 30 min.", "Together these used 21 vCPU-hours.", "Its runs, timed or not, include those on the perfect crystal, but not any shared ones behind its elements' energies and its competing phases."]}}